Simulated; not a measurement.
{"formula": "TiNb6Pt", "space_group": "Amm2", "property": "relaxed structure and formation energy", "method": {"name": "r²SCAN", "program": "dft", "known_error": "On alloys and other crystals with few anions or none in our tests, it missed measured formation enthalpies by 0.05 eV per atom and volumes by 1.5% on average. Its competing phases and elements may have used any of our builds. Put on one zero, their energies agreed within 0.13 meV per atom in nine of ten, but about one magnetic run in fifty ended in another state."}, "notes": ["A learned potential took the relaxation's first steps, and DFT finished it. No distortion of lower symmetry was looked for, except any that an order of spins or orbitals brings, so the crystal may be unstable against one.", "The values with spin–orbit coupling rest on a further run, with no atom moved. All the others leave it out.", "The hull is built from a list of measured and predicted phases of these elements, in the same method. Most of those were relaxed by a learned potential and then loosely by DFT, which in a few left the potential's cell as it was.", "In our tests the cohesive energies of 22 transition metals missed by 0.4 eV per atom on average, and a compound carries its elements' errors in proportion.", "The states at the Fermi level are averaged over about 0.1 eV.", "A label such as Nb1 counts that element's sites, in the structure's order.", "The formation energy is relative to ω-Ti (lower in r²SCAN than its usual form), bcc Nb and fcc Pt.", "Our list of phases has no other structure of this formula, so none was compared."], "structure": {"cell": {"a": 4.501, "b": 9.433, "c": 6.509}, "sites": [["Ti", "2a", 0, 0, 0], ["Nb", "2a", 0, 0, 0.492], ["Nb", "2b", 0.5, 0, 0.2462], ["Nb", "4d", 0, 0.2494, 0.7473], ["Nb", "4e", 0.5, 0.2488, 0.9973], ["Pt", "2b", 0.5, 0, 0.7508]], "relaxed_in": "r²SCAN", "before_relaxation": {"source": "a calculated one from the Alexandria database", "space_group": "Amm2", "cell": {"a": 4.538, "b": 9.445, "c": 6.536}, "sites": [["Ti", "2a", 0, 0, 0], ["Nb", "2a", 0, 0, 0.4919], ["Nb", "2b", 0.5, 0, 0.2453], ["Nb", "4d", 0, 0.2489, 0.7468], ["Nb", "4e", 0.5, 0.249, 0.9973], ["Pt", "2b", 0.5, 0, 0.7513]]}}, "values": {"formation_energy_eV_per_atom": -0.239, "energy_above_hull_meV_per_atom": 51, "cohesive_energy_eV_per_atom": 6.36, "band_gap_eV": 0.0, "states_at_fermi_level_per_eV_per_atom": 0.96, "unenhanced_sommerfeld_coefficient_mJ_per_K2_per_mol_of_atoms": 2.27, "density_g_per_cm3": 9.62, "volume_Å3_per_atom": 17.27, "magnetic_order": "none", "formation_energy_with_spin_orbit_eV_per_atom": -0.241, "band_gap_with_spin_orbit_eV": 0.0, "states_at_fermi_level_with_spin_orbit_per_eV_per_atom": 0.95, "dimensions_of_bonding": 3, "is_polar": true, "nearest_neighbours_Å": {"Nb–Nb": 2.76, "Ti–Nb": 2.76, "Ti–Pt": 2.77}, "neighbours": {"Ti": "12 Nb at 2.76 to 3.31 Å and 2 Pt at 2.77 Å", "Nb1": "10 Nb (6 at 2.76 to 2.88 and 4 at 3.27 Å), 2 Pt at 2.81 Å and 2 Ti at 3.20 and 3.31 Å", "Nb2": "10 Nb (6 at 2.76 to 2.88 and 4 at 3.26 Å), 2 Ti at 2.76 Å and 2 Pt at 3.22 and 3.28 Å", "Nb3": "10 Nb (6 at 2.78 to 2.88 and 4 at 3.25 to 3.26 Å), 2 Ti at 2.86 and 2.87 Å and 2 Pt at 3.26 Å", "Nb4": "10 Nb (6 at 2.78 to 2.88 and 4 at 3.25 to 3.27 Å), 2 Pt at 2.84 and 2.89 Å and 2 Ti at 3.25 Å", "Pt": "2 Ti at 2.77 Å and 12 Nb at 2.81 to 3.28 Å"}, "lowest_mixture_of_other_formulas": [{"formula": "TiNb2Pt", "space_group": "Ama2", "share_of_atoms": 0.5, "formation_energy_eV_per_atom": -0.579, "structure_is_by_analogy": true}, {"formula": "Nb", "share_of_atoms": 0.5}], "energy_above_that_mixture_meV_per_atom": 51}, "notes_on_the_results": {"notes": ["No lower state came from starting with parallel or opposed spins."]}, "run_times": {"relaxation_and_ground_state": ["The learned potential PET-MAD, first guess at the structure, which DFT may not use (8 atoms): 11 s on 4 vCPUs (AMD EPYC).", "r²SCAN single point, 17 runs (8 atoms): from 9 s (252 k-points, light settings) to 28 s (240 k-points, spin-polarised, light settings) on 4 vCPUs (AMD EPYC), summing to 6.0 min.", "r²SCAN single point, 5 runs (16 atoms, spin-polarised, light settings): from 15 s (144 k-points) to 22 s (128 k-points) on 16 vCPUs (AMD EPYC), summing to 93 s.", "r²SCAN relaxation (8 atoms, 256 k-points, 7 steps): 13 s on 16 vCPUs (AMD EPYC).", "r²SCAN single point with band energies (8 atoms, 336 k-points, bands at 257 k-points): 16 s on 16 vCPUs (AMD EPYC).", "r²SCAN single point with density of states (8 atoms, 175 k-points, 1,400-point k-mesh for the density of states): 10 s on 16 vCPUs (AMD EPYC).", "r²SCAN+SOC single point with density of states (8 atoms, 175 k-points, 1,400-point k-mesh for the density of states): 34 s on 16 vCPUs (AMD EPYC).", "Together these used 69 vCPU-minutes."]}}